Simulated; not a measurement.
{"series": "Core levels of the products of the adsorption of NF3 on the Cl-ended (100) faces of Si and Ge", "what_changes": "the share of Ge", "about": "These values are gathered from the members' own records, and the series may have further members that aren't given here. A pair of members is compared in the methods that have both. The methods disagree on it if two put it in opposite orders, each by more than any stated margin, and it's otherwise too close to tell if one is within that margin. Signs are counted likewise. A percentage is null where the mean size is within the margin. Agreement between methods doesn't show that they're right.", "quantities": [{"quantity": "F 1s binding energy from the clean face's vacuum level, in eV", "methods_and_checks": ["Plane-wave PAW DFT in VASP 6.6.1, as the difference of total energies with and without a core hole, corrected on a surface for the hole's periodic images. Each functional takes the same structure, which r²SCAN+rVV10 in our DFT code relaxed, mostly from a learned potential's proposal. Each element's binding energies are tied to one measured line, so the functionals' agreement on their size shows little, and it's their changes between members that test them. The runs have a frozen core, and on our test molecules r²SCAN's 2p shifts of Al, Si, P and S were on average 6 to 7% larger than all-electron PySCF's, by up to 0.6 eV, and some metals' were off by as large a share or more. A small shift whose initial- and final-state parts nearly cancel can be off by a larger one. A member with unlike atoms of an element gives the sort that its note names. Unless the quantity names an element, that atom can be of another element from one member to the next, as the one that binds comes first. Outside metals each face has its own zero, its vacuum level, so a change of binding energy between faces includes that of their potentials, and spectra wouldn't show it as it stands. Members can differ in their site and coverage, and their own records have the known errors."], "members": [{"member": "Si(100)-(2×1), with one Cl on each dimer atom", "note": "1s of F, bonded to Si of the surface; the mean of 2 at 691.83 and 1 at 691.37 in r²SCAN", "r²SCAN": 691.67, "HSE06": 691.61, "PBEsol": 691.53}, {"member": "Si₀.₅Ge₀.₅(100)-(2×1), with one Cl on each dimer atom", "note": "1s of F, bonded to Si of the surface", "r²SCAN": 691.55, "HSE06": 691.49, "PBEsol": 691.38}], "agreement": {"margin": 0.1, "all methods": {"on_each_member's_sign": {"agree": 2, "disagree": 0}, "on_each_pair's_order": {"agree": 1, "disagree": 0}}, "HSE06 against r²SCAN": {"on_each_member's_sign": {"agree": 2, "disagree": 0}, "on_each_pair's_order": {"agree": 1, "disagree": 0}, "mean_difference": -0.06, "mean_absolute_difference_as_percent_of_the_mean_size": 0.0, "mean_absolute_difference_in_changes_between_members_as_percent_of_their_mean_size": 0.0}, "PBEsol against r²SCAN": {"on_each_member's_sign": {"agree": 2, "disagree": 0}, "on_each_pair's_order": {"agree": 1, "disagree": 0}, "mean_difference": -0.155, "mean_absolute_difference_as_percent_of_the_mean_size": 0.0, "mean_absolute_difference_in_changes_between_members_as_percent_of_their_mean_size": 25.0}}}, {"quantity": "shift from free NF3's F bonded to N, in eV", "methods_and_checks": ["Plane-wave PAW DFT in VASP 6.6.1, as the difference of total energies with and without a core hole, corrected on a surface for the hole's periodic images. Each functional takes the same structure, which r²SCAN+rVV10 in our DFT code relaxed, mostly from a learned potential's proposal. Each element's binding energies are tied to one measured line, so the functionals' agreement on their size shows little, and it's their changes between members that test them. The runs have a frozen core, and on our test molecules r²SCAN's 2p shifts of Al, Si, P and S were on average 6 to 7% larger than all-electron PySCF's, by up to 0.6 eV, and some metals' were off by as large a share or more. A small shift whose initial- and final-state parts nearly cancel can be off by a larger one. A member with unlike atoms of an element gives the sort that its note names. Unless the quantity names an element, that atom can be of another element from one member to the next, as the one that binds comes first. Outside metals each face has its own zero, its vacuum level, so a change of binding energy between faces includes that of their potentials, and spectra wouldn't show it as it stands. Members can differ in their site and coverage, and their own records have the known errors."], "members": [{"member": "Si(100)-(2×1), with one Cl on each dimer atom", "note": "1s of F, bonded to Si of the surface; the mean of 2 at -2.97 and 1 at -3.43 in r²SCAN; counted from free NF3's F bonded to N", "r²SCAN": -3.12, "HSE06": -3.24, "PBEsol": -3.24}, {"member": "Si₀.₅Ge₀.₅(100)-(2×1), with one Cl on each dimer atom", "note": "1s of F, bonded to Si of the surface; counted from free NF3's F bonded to N", "r²SCAN": -3.24, "HSE06": -3.37, "PBEsol": -3.39}], "agreement": {"margin": 0.1, "all methods": {"on_each_member's_sign": {"agree": 2, "disagree": 0}, "on_each_pair's_order": {"agree": 1, "disagree": 0}}, "HSE06 against r²SCAN": {"on_each_member's_sign": {"agree": 2, "disagree": 0}, "on_each_pair's_order": {"agree": 1, "disagree": 0}, "mean_difference": -0.125, "mean_absolute_difference_as_percent_of_the_mean_size": 3.9, "mean_absolute_difference_in_changes_between_members_as_percent_of_their_mean_size": 8.3}, "PBEsol against r²SCAN": {"on_each_member's_sign": {"agree": 2, "disagree": 0}, "on_each_pair's_order": {"agree": 1, "disagree": 0}, "mean_difference": -0.135, "mean_absolute_difference_as_percent_of_the_mean_size": 4.2, "mean_absolute_difference_in_changes_between_members_as_percent_of_their_mean_size": 25.0}}}, {"quantity": "N 1s binding energy from the clean face's vacuum level, in eV", "methods_and_checks": ["Plane-wave PAW DFT in VASP 6.6.1, as the difference of total energies with and without a core hole, corrected on a surface for the hole's periodic images. Each functional takes the same structure, which r²SCAN+rVV10 in our DFT code relaxed, mostly from a learned potential's proposal. Each element's binding energies are tied to one measured line, so the functionals' agreement on their size shows little, and it's their changes between members that test them. The runs have a frozen core, and on our test molecules r²SCAN's 2p shifts of Al, Si, P and S were on average 6 to 7% larger than all-electron PySCF's, by up to 0.6 eV, and some metals' were off by as large a share or more. A small shift whose initial- and final-state parts nearly cancel can be off by a larger one. A member with unlike atoms of an element gives the sort that its note names. Unless the quantity names an element, that atom can be of another element from one member to the next, as the one that binds comes first. Outside metals each face has its own zero, its vacuum level, so a change of binding energy between faces includes that of their potentials, and spectra wouldn't show it as it stands. Members can differ in their site and coverage, and their own records have the known errors."], "members": [{"member": "Si(100)-(2×1), with one Cl on each dimer atom", "note": "1s of N, bonded to 2 Si of the surface", "r²SCAN": 401.29, "HSE06": 401.3, "PBEsol": 401.43}, {"member": "Si₀.₅Ge₀.₅(100)-(2×1), with one Cl on each dimer atom", "note": "1s of N in FN, bonded to F, and to Si and Ge of the surface; its own record has a doubt. Its energy was slow to settle, probably as electrons drifted into a level that the hole pulls down, so every functional's value may include some or all of that transfer.", "r²SCAN": 404.75, "HSE06": 405.0, "PBEsol": 404.74}], "agreement": {"margin": 0.1, "all methods": {"on_each_member's_sign": {"agree": 2, "disagree": 0}, "on_each_pair's_order": {"agree": 1, "disagree": 0}}, "HSE06 against r²SCAN": {"on_each_member's_sign": {"agree": 2, "disagree": 0}, "on_each_pair's_order": {"agree": 1, "disagree": 0}, "mean_difference": 0.13, "mean_absolute_difference_as_percent_of_the_mean_size": 0.0, "mean_absolute_difference_in_changes_between_members_as_percent_of_their_mean_size": 6.9}, "PBEsol against r²SCAN": {"on_each_member's_sign": {"agree": 2, "disagree": 0}, "on_each_pair's_order": {"agree": 1, "disagree": 0}, "mean_difference": 0.065, "mean_absolute_difference_as_percent_of_the_mean_size": 0.0, "mean_absolute_difference_in_changes_between_members_as_percent_of_their_mean_size": 4.3}}}, {"quantity": "shift from free NF3's N bonded to 3 F, in eV", "methods_and_checks": ["Plane-wave PAW DFT in VASP 6.6.1, as the difference of total energies with and without a core hole, corrected on a surface for the hole's periodic images. Each functional takes the same structure, which r²SCAN+rVV10 in our DFT code relaxed, mostly from a learned potential's proposal. Each element's binding energies are tied to one measured line, so the functionals' agreement on their size shows little, and it's their changes between members that test them. The runs have a frozen core, and on our test molecules r²SCAN's 2p shifts of Al, Si, P and S were on average 6 to 7% larger than all-electron PySCF's, by up to 0.6 eV, and some metals' were off by as large a share or more. A small shift whose initial- and final-state parts nearly cancel can be off by a larger one. A member with unlike atoms of an element gives the sort that its note names. Unless the quantity names an element, that atom can be of another element from one member to the next, as the one that binds comes first. Outside metals each face has its own zero, its vacuum level, so a change of binding energy between faces includes that of their potentials, and spectra wouldn't show it as it stands. Members can differ in their site and coverage, and their own records have the known errors."], "members": [{"member": "Si(100)-(2×1), with one Cl on each dimer atom", "note": "1s of N, bonded to 2 Si of the surface; counted from free NF3's N bonded to 3 F", "r²SCAN": -12.92, "HSE06": -13.22, "PBEsol": -12.7}, {"member": "Si₀.₅Ge₀.₅(100)-(2×1), with one Cl on each dimer atom", "note": "1s of N in FN, bonded to F, and to Si and Ge of the surface; counted from free NF3's N bonded to 3 F; its own record has a doubt. Its energy was slow to settle, probably as electrons drifted into a level that the hole pulls down, so every functional's value may include some or all of that transfer.", "r²SCAN": -9.46, "HSE06": -9.52, "PBEsol": -9.39}], "agreement": {"margin": 0.1, "all methods": {"on_each_member's_sign": {"agree": 2, "disagree": 0}, "on_each_pair's_order": {"agree": 1, "disagree": 0}}, "HSE06 against r²SCAN": {"on_each_member's_sign": {"agree": 2, "disagree": 0}, "on_each_pair's_order": {"agree": 1, "disagree": 0}, "mean_difference": -0.18, "mean_absolute_difference_as_percent_of_the_mean_size": 1.6, "mean_absolute_difference_in_changes_between_members_as_percent_of_their_mean_size": 6.9}, "PBEsol against r²SCAN": {"on_each_member's_sign": {"agree": 2, "disagree": 0}, "on_each_pair's_order": {"agree": 1, "disagree": 0}, "mean_difference": 0.145, "mean_absolute_difference_as_percent_of_the_mean_size": 1.3, "mean_absolute_difference_in_changes_between_members_as_percent_of_their_mean_size": 4.3}}}, {"quantity": "shift from the substrate's own line, of a surface atom that the species has changed, in eV", "methods_and_checks": ["Plane-wave PAW DFT in VASP 6.6.1, as the difference of total energies with and without a core hole, corrected on a surface for the hole's periodic images. Each functional takes the same structure, which r²SCAN+rVV10 in our DFT code relaxed, mostly from a learned potential's proposal. Each element's binding energies are tied to one measured line, so the functionals' agreement on their size shows little, and it's their changes between members that test them. The runs have a frozen core, and on our test molecules r²SCAN's 2p shifts of Al, Si, P and S were on average 6 to 7% larger than all-electron PySCF's, by up to 0.6 eV, and some metals' were off by as large a share or more. A small shift whose initial- and final-state parts nearly cancel can be off by a larger one. A member with unlike atoms of an element gives the sort that its note names. Unless the quantity names an element, that atom can be of another element from one member to the next, as the one that binds comes first. Outside metals each face has its own zero, its vacuum level, so a change of binding energy between faces includes that of their potentials, and spectra wouldn't show it as it stands. Members can differ in their site and coverage, and their own records have the known errors."], "members": [{"member": "Si(100)-(2×1), with one Cl on each dimer atom", "note": "2p3/2 of surface Si bonded to Cl and Si, and to 2 F of the species", "r²SCAN": 3.26, "HSE06": 3.22, "PBEsol": 2.94}, {"member": "Si₀.₅Ge₀.₅(100)-(2×1), with one Cl on each dimer atom", "note": "3d5/2 of surface Ge bonded to Cl and Si, and to F and N of the species", "r²SCAN": 1.76, "HSE06": 1.8, "PBEsol": 1.59}], "agreement": {"margin": 0.1, "all methods": {"on_each_member's_sign": {"agree": 2, "disagree": 0}, "on_each_pair's_order": {"agree": 1, "disagree": 0}}, "HSE06 against r²SCAN": {"on_each_member's_sign": {"agree": 2, "disagree": 0}, "on_each_pair's_order": {"agree": 1, "disagree": 0}, "mean_difference": 0.0, "mean_absolute_difference_as_percent_of_the_mean_size": 1.6, "mean_absolute_difference_in_changes_between_members_as_percent_of_their_mean_size": 5.3}, "PBEsol against r²SCAN": {"on_each_member's_sign": {"agree": 2, "disagree": 0}, "on_each_pair's_order": {"agree": 1, "disagree": 0}, "mean_difference": -0.245, "mean_absolute_difference_as_percent_of_the_mean_size": 9.8, "mean_absolute_difference_in_changes_between_members_as_percent_of_their_mean_size": 10.0}}}]}